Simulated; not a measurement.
{"formula": "BaYCuCoO5", "space_group": "P4/nmm", "property": "magnetic ground state among collinear orders", "method": {"name": "r²SCAN+U (U = 2.3 eV on Co)", "program": "dft", "known_error": "On oxides and halides with a U in our tests, it told rightly whether a magnet has a net moment or is an antiferromagnet in 158 of 184, missed measured ordered moments by 0.3 μB on average, and gave an order to 10 of 11 that really have none. Its competing phases and elements may have used any of our builds. Put on one zero, their energies agreed within 0.13 meV per atom in nine of ten, but about one magnetic run in fifty ended in another state."}, "notes": ["The moments are spins alone, and a site's is that within a sphere whose radius is about 0.4 of its atom's shortest bond.", "A label such as O1 counts that element's sites, in the structure's order.", "r²SCAN binds monovalent Cu in oxides too weakly against divalent Cu and the metal, by about 0.1 eV for each Cu atom in our test against measurement. So it makes Cu₂O unstable against CuO and Cu, though the real one is stable."], "caution": "Some of these results are doubtful; see the notes after them.", "values": {"magnetic_order": "antiferromagnetic", "kind_of_order_is_decided_in_this_method": true, "net_moment_μB_per_formula_unit": 0.0, "site_moments_μB": {"Cu": [0.56, -0.56], "Co": [2.69, -2.69], "O1": [0.3, -0.3]}, "list_of_orders": [{"order": "the ground state's order (spins opposed in half of the Co–Co pairs at 5.41 Å and none at 5.48 Å)", "energy_meV_per_magnetic_atom": -19.6}, {"order": "spins opposed in all of the Co–Co pairs at 5.41 Å and none at 5.48 Å", "energy_meV_per_magnetic_atom": -16.8}, {"order": "parallel spins on Co with Cu opposed", "energy_meV_per_magnetic_atom": 0}, {"order": "spins opposed in half of the Co–Co pairs at 5.41 Å and all at 5.48 Å", "energy_meV_per_magnetic_atom": 71}]}, "structure": {"origin_choice": 2, "cell": {"a": 5.481, "c": 7.53}, "sites": [["Ba", "2a", 0.75, 0.25, 0], ["Y", "2b", 0.75, 0.25, 0.5], ["Cu", "2c", 0.25, 0.25, 0.2864], ["Co", "2c", 0.25, 0.25, 0.7498], ["O", "2c", 0.25, 0.25, 0.9881], ["O", "8j", 0.0015, 0.0015, 0.6871]], "relaxed_in": "r²SCAN+U (U = 2.3 eV on Co)", "starting_structure": "a calculated one from the Alexandria database"}, "ground_state": {"method": "r²SCAN+U", "program": "dft", "energy_above_hull_meV_per_atom": 8}, "notes_on_the_results": {"notes": ["By their coarse meshes of k-points, the list's energies can be several meV off.", "One compound that might be among its lowest competing phases, Cu₅Co₁₉O₃₂ (structure by analogy, space group R3m, with 56 atoms in its primitive cell), went uncalculated, so the energy above the hull may be too low.", "Another structure of this formula, one from the Materials Project in space group P4mm, lies 6 meV per atom below the crystal.", "Spins are opposed in all of the Co–Cu pairs at 3.49 Å and in all at 3.89 Å. The pairs that O bridges at over 140° are Co–O–Cu at 3.89 Å (160°), all opposed; and Co–O–Cu at 4.04 Å (180°), all parallel.", "This is the lowest state found from eight collinear starts. The list's distances and energies, per Cu or Co atom, are from rougher runs with fewer k-points, on the structure relaxed from parallel spins. With the two compared states relaxed and with the full k-points, this state lies 21 meV per Cu or Co atom below the state whose large Co spins are parallel. The list leaves out further states, from −2.3 up.", "The electrons with a U may settle in several states, and this is the lowest that a search found in this cell.", "The crystal has moments on Cu, which has no U, and in our tests on such compounds the gap in r²SCAN+U was typically a third of HSE06's."]}}